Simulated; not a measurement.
{"step": "Al(CH3CH(CH2)CH3)(N(CH3)2)* → Al(N(CH3)2)* + CH3CH(CH2)CH3*", "abbreviations": {"CH3CH(CH2)CH3": "isobutyl, C4H9"}, "face": "Al₃Ti(110)", "about": "Part of a network of reactions for the thermal atomic layer deposition of Al3Ti on itself. The slab was cut from the crystal at rev-vdW-DF2's lattice (a = 3.833, c = 8.610 Å), and is 8.1 Å thick, with its lowest 57% of atoms held and Al outermost. In rev-vdW-DF2 it had the lowest surface energy of 23 endings of 9 low-index faces that aren't polar, each in its smallest cell, at chemical potentials midway between those of the film's equilibria with its two neighbouring solids. In rev-vdW-DF2's tests of this slab with Cl, CO and an adatom, a finer k-mesh than the energies' moved an energy of adsorption by up to 0.03 eV (1.9%), a wider cell (where the site was the same) by 0.007 eV (0.5%), and more held layers by 0.07 eV (4.5%), where the percentages are of those energies' mean size.", "method": "Plane-wave PAW DFT in our DFT code. rev-vdW-DF2 made the structures and vibrations, from starts that learned potentials proposed, and r²SCAN+rVV10, optB88-vdW and RPBE are single points on those structures. optB88-vdW is close kin to rev-vdW-DF2, so their agreement shows little, and RPBE has no dispersion, so it binds large fragments too weakly. A star marks what is adsorbed. Each fragment is alone in its cell on a clean face, where a film that grows is crowded and rough. Energies are electronic, with no zero-point energy unless they say so. The slab is Al66Ti18, with its lowest 48 atoms held, in a cell of 1.40 nm² by 27.5 Å, with a dipole correction. Its k-mesh is 2×2 shifted for structures and 3×3 shifted for energies, which are extrapolated from a Gaussian smearing of 0.2 eV. Each energy had a search for lower electronic states. rev-vdW-DF2's also tested for a magnet, and the other methods have spin only where it found one. Wavenumbers are with the slab held still, so by the reduced mass the stretch of a bond to one of its atoms is too low, by up to about half where that atom is much the lighter. Reactants and products are each at their lowest found, and apart, from runs that aren't among those timed here. Atoms count as bonded within 1.22 times the sum of their covalent radii plus 0.1 Å, and hollows of different stacking aren't told apart.", "search": "The learned potential PET-MAD began 18 scans and 40 guesses with the bonds half made, and refined the lowest, which it also tried at 24 other places. Another learned potential climbed from 32 copies of the lowest tops. DFT tried 3 of the lowest paths, and a lower one may exist. Moves between sites and conformers are taken to be faster than the step. One calculator jumped between all these structures, which is the likely cause of any warning on its trajectory's energy.", "known_errors": ["Against 15 barriers of small molecules on Ru, Rh, Ir and NiAl, derived from measurements (three are those of functionals that match molecular beams, one of them RPBE), the mean absolute error was 0.41 eV (46% of the mean size) in rev-vdW-DF2, 0.50 (55%) in r²SCAN+rVV10, 0.35 (39%) in optB88-vdW and 0.16 (18%) in RPBE. On average rev-vdW-DF2 put the 7 from the gas 0.56 eV (77%) too low, the 5 splittings on the surface 0.29 eV (31%) too low and the 3 recombinations 0.28 eV (22%) too high. In rev-vdW-DF2, 29 differences between them of over 0.2 eV (0.87 on average) were 58% off, and 86% had the right sign. So rev-vdW-DF2 missed our pass mark (0.2 eV and 25%, with differences under 50% off and 85% right in sign). RPBE met it. Trends between faces are barely tested. No measured case had a halogen, a precursor or a large ligand, or was on Mo or a silicide.", "In all 26 whole reactions that were checked against tabulated enthalpies (of metal halides, carbonyls and RuO₄), all four methods put the way from the gaseous precursor to the film too far uphill, by a mean 1.6 to 1.9 eV a molecule (47% to 57% of the mean size). Their spread doesn't show this error, and how it's shared among the steps is unknown.", "A random 162 steps were searched again on PET-MAD alone, about three times as hard and from another seed. In rev-vdW-DF2 its top was over 0.1 eV lower (about 14% of a typical barrier) in 24, and that much higher in 11. Only 10 of the lower ones were converged saddles that lead to the products, and those were at most 0.5 eV lower.", "As a test of the program alone, VASP made r²SCAN+rVV10 single points on the same structures for 1099 steps of smaller fragments without spin. Its barriers differed from our DFT code's by a mean 0.004 eV (0.6% of their mean size), and by at most 0.03."], "outcome": "The top is a saddle that was converged on DFT's forces, with a negative curvature along its mode. DFT relaxations from its two sides gave the structures before and after it. Those could stop at 0.05 eV/Å, so either may be a shelf and no true minimum.", "top_above_the_reactants_eV": {"rev-vdW-DF2": 0.87, "r²SCAN+rVV10": 0.91, "optB88-vdW": 0.9, "RPBE": 0.97, "range": "0.10 eV, 11% of their mean size (0.04 eV without RPBE)"}, "reaction_energy_eV": {"rev-vdW-DF2": 0.94, "r²SCAN+rVV10": 1.06, "optB88-vdW": 0.97, "RPBE": 0.88, "range": "0.18 eV, 19% of their mean size (0.12 eV without RPBE)", "signs": "agree"}, "rates": {"about": "By transition-state theory, at kT/h over the highest in free energy of the top and the two sides, with no tunnelling, diffusion or count of equivalent paths. Where two fragments meet, a constant is per site, and is to be multiplied by both coverages. The adsorbate's atoms vibrate harmonically on a rigid slab, with imaginary modes and those under 50 cm⁻¹ raised to that, which understates the entropy of what is loosely bound.", "°C": [200, 300, 400], "forward": {"rev-vdW-DF2_zero_point_change_to_the_top_eV": -0.03, "rev-vdW-DF2_prefactor_over_the_top_at_300_°C_per_s": "1.7e+12", "log10_rate_constant_per_s": {"rev-vdW-DF2": [3.3, 4.9, 6.0], "r²SCAN+rVV10": [2.2, 4.2, 5.6], "optB88-vdW": [2.9, 4.5, 5.7], "RPBE": [2.2, 4.0, 5.2], "range": [1.1, 0.9, 0.8], "range_without_RPBE": [1.1, 0.7, 0.4]}}, "backward": {"rev-vdW-DF2_zero_point_change_to_the_top_eV": -0.02, "rev-vdW-DF2_prefactor_over_the_top_at_300_°C_per_s": "8.3e+11", "log10_rate_constant_per_s": {"rev-vdW-DF2": [12.9, 12.7, 12.6], "r²SCAN+rVV10": [13.0, 13.1, 13.1], "optB88-vdW": [12.7, 12.6, 12.5], "RPBE": [11.1, 11.3, 11.4], "range": [1.9, 1.8, 1.7], "range_without_RPBE": [0.3, 0.5, 0.6]}}}, "in_rev-vdW-DF2": {"apart": {"Al(CH3CH(CH2)CH3)(N(CH3)2)*": "Al to 4 Al and 1 Ti; N to 1 Al", "Al(N(CH3)2)*": "Al to 4 Al and 1 Ti; N to 1 Al", "CH3CH(CH2)CH3*": "C to 1 Al"}, "along_the_path": {"before": {"eV_against_the_top_on_the_structures_mesh": -0.77, "parting_Al1–C2_Å": 2.0, "bonded": "Al to 4 Al and 1 Ti; N to 1 Al"}, "top": {"eV_against_the_top_on_the_structures_mesh": 0.0, "parting_Al1–C2_Å": 2.51, "bonded": "Al to 4 Al and 1 Ti; C to 1 Al; N to 1 Al"}, "after": {"eV_against_the_top_on_the_structures_mesh": -0.14, "parting_Al1–C2_Å": 3.3, "bonded": "Al to 4 Al and 1 Ti; C to 1 Al; N to 1 Al"}}, "at_the_top": {"bonds_to_the_slab_Å": {"Al1–Ti(s)": [2.51], "Al1–Al(s)": [2.72, 2.76, 2.84, 2.86], "C2–Al(s)": [2.14], "N19–Al(s)": [2.18]}, "own_bonds_Å": {"Al1–C2": 2.51, "C2–C5": 1.55, "C5–C7": 1.53, "C5–C11": 1.53, "Al1–N19": 1.94, "C15–N19": 1.48, "N19–C20": 1.48}, "bader_charge_e": -0.97, "bader_charges_e": {"Al1": 0.73, "C2": -0.73, "C5": 0.06, "C7": 0.02, "C11": 0.01, "C15": 0.29, "N19": -1.48, "C20": 0.29}, "work_function_eV": {"clean": 4.3, "with_it": 3.49}, "d_band_centre_of_the_bonded_atoms_when_clean_eV": 1.23, "largest_move_of_a_slab_atom_Å": 0.28, "wavenumbers_cm-1": "110i 58 68 77 86 108 126 136 172 184 213 229 243 251 264 267 278 357 360 379 397 513 517 544 786 888 891 922 941 955 1020 1033 1072 1098 1131 1134 1148 1176 1206 1252 1335 1345 1363 1382 1384 1409 1415 1426 1431 1432 1437 1445 1449 1454 2679 2817 2887 2892 2894 2917 2926 2940 2954 2967 2983 2983 2991 2995 2996", "structure_Å": "Al1 0.00 0.00 1.16; C2 -1.17 1.86 2.37; H3 -1.66 2.80 2.71; H4 -0.11 2.03 2.67; C5 -1.76 0.71 3.22; H6 -1.44 -0.29 2.81; C7 -1.26 0.76 4.66; H8 -0.17 0.75 4.71; H9 -1.65 -0.08 5.26; H10 -1.61 1.70 5.14; C11 -3.29 0.68 3.16; H12 -3.70 1.63 3.52; H13 -3.69 -0.13 3.78; H14 -3.65 0.51 2.13; C15 0.46 -2.26 3.04; H16 1.14 -3.11 3.20; H17 0.23 -1.81 4.02; H18 -0.47 -2.64 2.60; N19 1.09 -1.27 2.14; C20 2.33 -0.76 2.76; H21 2.81 -0.02 2.10; H22 3.04 -1.59 2.93; H23 2.12 -0.29 3.74; Ti(s) -0.06 0.02 -1.35; Al(s) -1.45 -2.13 -0.08; Al(s) 1.35 2.17 -0.08; Al(s) 1.37 -2.13 0.16; Al(s) -1.46 2.17 0.27"}}, "notes": ["In rev-vdW-DF2, r²SCAN+rVV10, optB88-vdW the top lies below the reactants or the products, so the barrier is only the rise to the higher of those."], "notes_on_the_results": {"doubts": ["The minimum just after the top lies 0.20 eV below the products apart, so the way back from there is that much higher."]}, "run_times": ["a search for a fragment's poses with the learned potential PET-MAD (107 atoms): 885 s on 16 vCPUs (Intel Xeon).", "a search for a step's saddles with the learned potential PET-MAD (107 atoms): 1,377 s on 16 vCPUs (Intel Xeon).", "rev-vdW-DF2 search for a saddle and its ends in our DFT code, with the learned potential PET-MAD choosing the steps, 2 runs (107 atoms): 370 to 1,526 s each on 16 vCPUs (AMD EPYC, Intel Xeon).", "rev-vdW-DF2 relaxation of a slab in our DFT code (84 atoms): 22 s on 16 vCPUs (AMD EPYC).", "rev-vdW-DF2 single point on a slab in our DFT code, with a search for lower electronic states, 3 runs (84 to 107 atoms): 15 to 291 s each on 16 vCPUs (AMD EPYC).", "r²SCAN+rVV10 single point on a slab in our DFT code, with a search for lower electronic states, 2 runs (84 to 107 atoms): 85 to 108 s each on 16 vCPUs (AMD EPYC).", "optB88-vdW single point on a slab in our DFT code, with a search for lower electronic states, 2 runs (84 to 107 atoms): 29 to 132 s each on 16 vCPUs (AMD EPYC, Intel Xeon).", "RPBE single point on a slab in our DFT code, with a search for lower electronic states, 2 runs (84 to 107 atoms): 21 to 105 s each on 16 vCPUs (AMD EPYC, Intel Xeon).", "searches for saddles and their ends with a learned potential, and not DFT (107 atoms): 27 s on one shared H100.", "rev-vdW-DF2 force constants of an adsorbate by finite differences in our DFT code, 4 runs (107 atoms): 513 to 970 s each on 16 vCPUs (AMD EPYC, Intel Xeon)."]}